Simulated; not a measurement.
{"formula": "CsCoRhCl6", "space_group": "C2", "property": "magnetic ground state among collinear orders", "method": {"name": "r²SCAN+U+rVV10 (U = 2.3 eV on Co)", "program": "dft", "known_error": "On oxides and halides with a U in our tests, it told rightly whether a magnet has a net moment or is an antiferromagnet in 158 of 184, missed measured ordered moments by 0.3 μB on average, and gave an order to 10 of 11 that really have none. Its competing phases and elements may have used any of our builds. Put on one zero, their energies agreed within 0.13 meV per atom in nine of ten, but about one magnetic run in fifty ended in another state."}, "notes": ["The moments are spins alone, and a site's is that within a sphere whose radius is about 0.4 of its atom's shortest bond.", "A label such as Cl3 counts that element's sites, in the structure's order.", "The crystal's structure is within 0.1 Å of space group P312.", "In our tests on five chlorides and bromides, the gap in r²SCAN with a U was up to 1.5 eV too narrow.", "With a U, an order of the d orbitals can distort a crystal far more than it really does."], "caution": "Some of these results are doubtful; see the notes after them.", "structure": {"cell": {"a": 6.151, "b": 10.719, "c": 7.854, "beta": 90.02}, "sites": [["Cs", "2a", 0, 0, 0], ["Co", "2b", 0, 0.3327, 0.5], ["Rh", "2b", 0, 0.6658, 0.5], ["Cl", "4c", 0.1357, 0.5053, 0.3271], ["Cl", "4c", 0.1698, 0.8163, 0.3279], ["Cl", "4c", 0.1872, 0.1761, 0.3294]], "relaxed_in": "r²SCAN+U+rVV10 (U = 2.3 eV on Co)", "starting_structure": "a calculated one from the Alexandria database"}, "values": {"magnetic_order": "ferromagnetic", "kind_of_order_is_decided_in_this_method": false, "net_moment_μB_per_formula_unit": 3.0, "magnetisation_T": 0.14, "site_moments_μB": {"Co": 2.67, "Cl3": 0.03, "Cl2": 0.03, "Cl1": 0.03}, "list_of_orders": [{"order": "spins opposed in all of the Co–Co pairs at 6.15 Å, half at 6.18 Å and none at 7.85 Å", "energy_meV_per_magnetic_atom": -0.1}, {"order": "spins opposed in all of the Co–Co pairs at 6.15 Å, half at 6.18 Å and all at 7.85 Å", "energy_meV_per_magnetic_atom": -0.1}, {"order": "spins opposed in none of the Co–Co pairs at 6.15 Å, all at 6.18 Å and all at 7.85 Å", "energy_meV_per_magnetic_atom": -0.1}, {"order": "spins opposed in none of the Co–Co pairs at 6.15 Å, all at 6.18 Å and none at 7.85 Å", "energy_meV_per_magnetic_atom": -0.1}, {"order": "parallel spins", "energy_meV_per_magnetic_atom": 0}]}, "ground_state": {"method": "r²SCAN+U+rVV10", "program": "dft", "energy_above_hull_meV_per_atom": 45}, "notes_on_the_results": {"notes": ["By their coarse meshes of k-points, the list's energies can be several meV off.", "The lowest orders that were compared lie within 1 meV per magnetic atom of each other, so in this method the crystal would order only below about 10 K, if at all, unless other pairs of spins couple more strongly.", "The crystal's relaxation began in space group P312 with 9 atoms in the primitive cell, and didn't keep that symmetry.", "The magnetic order is undecided, since the lowest states are too close to rank with confidence. One of them has opposed spins and no net moment, and the values are for another.", "No state is clearly lower than this one, of those found from seven collinear starts. The list's distances and energies, per Co, are from rougher runs with fewer k-points, on the structure relaxed from parallel spins. With the full k-points, and relaxed only where that promised a gain, the best other state lies 0.1 meV per Co lower. That is so slight that parallel spins are shown by convention. The list leaves out further states, from 0.0 up.", "The electrons with a U may settle in several states, and this is the lowest that a search found in this cell. The orbitals with a U have less symmetry than the starting structure, and the atoms were free to follow. A run that starts from free atoms' orbitals, with high parallel spins, ends instead in a metal. That lies 99 meV per atom above the lowest state that a search of the orbitals finds, with both on a starting guess that a learned potential had relaxed and DFT hadn't."]}}